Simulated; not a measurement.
{"series": "Guests making the same hops into vacancies of amorphous Ta₃₉Al₁₄N₄₇, in which only the guest changes", "guest": "Mg", "host": "amorphous Ta₃₉Al₁₄N₄₇", "what": "One Mg atom on a site of Ta, hopping into a vacancy of that site's element beside it. A real glass needn't diffuse by vacancies, which can close up, above all when it's warm.", "method": "Plane-wave PAW DFT in our DFT code, in neutral cells at the host's own lattice, with a Gaussian smearing of 0.1 eV and no vibrational terms. r²SCAN relaxed the atoms to about 0.025 eV/Å, and ran climbing-image elastic bands to 0.06, at the one k-point (¼, ¼, ¼) and without the program's default test that a top has only one unstable direction. Its energies are single points with a search for lower electronic states, on a shifted 2×2×2 mesh, with a smooth cutoff centred on 510 eV, and are extrapolated to no smearing. PBEsol and RPBE have the same structures, scaled to the host's volume in that functional, with no relaxation or search of their own, so a very low barrier can come out negative. They start from r²SCAN's state, or for a foreign guest from V to Ni afresh, with a moment on it.", "search": "The learned potential PET-MAD-S 1.6 tried 24 random vacancies, each with up to three of its nearest like atoms. 22 stayed open at both ends of a hop with a barrier, and each took its easiest such hop. r²SCAN ran 12 of them for the host's own atom, and these are among those that it confirmed. So they aren't a fair sample of all its sites, and probably favour that atom over a guest. A guest starts from that atom's band. The potential also relaxed three bowed paths for it, and r²SCAN ran the lowest that went another way, if that was about as low. Other neighbours' hops, and the vacancy's way back round the guest, weren't tried.", "definitions": "The substitution energy is that of exchanging a host atom for the guest, with both elements as reservoirs. It and the binding count from any lower state to which the host relaxed once its atom was put back (host_settled_by_eV). A vacancy's formation energy is against its own element too. The binding is positive where the guest makes the vacancy cheaper to form. The barrier is the path's top over its start. The activation over the host's own atom is the guest's barrier, less that atom's on the same hop and less the binding. An element's reference is its crystal, relaxed in each functional: hexagonal close-packed Mg; body-centred cubic Ta. A rate is (kT/h) exp(−barrier/kT), with that prefactor assumed, for a guest that is already at the start. It ignores the hop back, and so is no rate of diffusion. Neighbours lie within 0.45 Å of the sum of the two covalent radii. Charges and volumes are Bader's, and are null where the program warned of unstable basins at or beside the guest, and for Be, whose charges proved erratic. Moments are Hirshfeld's, and in a host that is otherwise no magnet a small one on the cell alone may be an artefact. atoms_near lists those within 3.6 Å of the guest, by their x, y and z from it in Å. band is at the one k-point, and gives each image's distance of the guest from its start in Å, and its energy in eV. Of the other bands, an unfinished one was usually stopped as too high, so its top is no saddle, and one to no well ends under 0.05 eV below its top. band's_warnings are the program's own codes. estimated_change_at_a_relaxed_volume_eV comes from the pressures and the bulk modulus, and isn't included in any value.", "lab_check": "This sort of host hasn't been checked. In metallic glasses, changes between guests in the main method's mean activation over the host's own atom missed those in measured activation energies of diffusion by 105% of their size.", "known_errors": "Sites differ, and one guest's barriers in one host scatter by a median 60% of their mean. A missed path leaves a barrier too high. Twice as many bowed paths from another seed moved 48 barriers by a mean of 0.000 eV (0.0% of their mean size). Going from the one k-point to the mesh moved 1309 barriers of voids and vacancies by a mean of 0.05 eV (5% of their mean size), and a 3×3×3 mesh then moved 16 voids' barriers by a mean of 0.02 eV (1% of their mean size). VASP's r²SCAN, on the same structures, differed from 23 barriers by a mean of 0.005 eV (0.5% of their mean size). The test of a top's order left 13 voids' barriers unchanged, 12 of them in metallic glasses. Three more, in trial cells of nitrides, gave no comparison, as the repeat found a lower start. No larger cell was tried.", "the_host": {"cells": "3 periodic cells with no surface, chosen from four or five for a low energy and no strong Bragg peak, though so small a cell can be partly ordered or demixed. Learned potentials quenched them from the melt (NEP89, under 1 GPa, at about 500 and 600 K/ps; PET-MAD-S 1.6 at about 200 K/ps), with springs to keep hot anions from pairing. The learned PET-MAD-S 1.6 annealed each briefly and kept whichever of 430 or more local disturbances, swaps of unlike atoms among them, lowered it, and r²SCAN relaxed it to about zero stress. Such a glass can still settle further, and a deposited film can be more porous, less pure or crystalline.", "atoms_in_a_cell": {"Al": 16, "N": 52, "Ta": 44}, "in_r²SCAN_without_spin": {"density_g_cm3": 11.05, "one_cell's_rough_bulk_modulus_GPa": 220, "states_at_the_Fermi_level_per_eV_and_atom": 0.23}}, "over_the_hops": {"on_Ta_sites": {"substitution_energy_eV": {"count": 4, "mean": {"r²SCAN": 0.42, "RPBE": 0.42}, "r²SCAN's_range": [-0.35, 0.96], "r²SCAN's_standard_error": 0.3, "methods'_agreement_beyond_0.05_eV": {"on_each_member's_sign": {"agree": 3, "disagree": 1}, "on_each_pair's_order": {"agree": 5, "disagree": 0, "too_close_to_tell": 1}}}, "binding_to_the_vacancy_eV": {"count": 3, "mean": {"r²SCAN": -0.25, "PBEsol": -0.2, "RPBE": -0.21}, "r²SCAN's_range": [-0.78, 0.08], "r²SCAN's_standard_error": 0.27, "methods'_agreement_beyond_0.05_eV": {"on_each_member's_sign": {"agree": 2, "disagree": 1}, "on_each_pair's_order": {"agree": 2, "disagree": 0, "too_close_to_tell": 1}}}, "barrier_eV": {"count": 3, "mean": {"r²SCAN": 0.43, "RPBE": 0.43}, "r²SCAN's_range": [0.25, 0.71], "r²SCAN's_standard_error": 0.14, "methods'_agreement_beyond_0.05_eV": {"on_each_member's_sign": {"agree": 3, "disagree": 0}, "on_each_pair's_order": {"agree": 2, "disagree": 1}}}, "activation_over_the_host's_own_atom_eV": {"count": 3, "mean": {"r²SCAN": -1.02, "PBEsol": -1.15, "RPBE": -1.04}, "r²SCAN's_range": [-1.78, 0.04], "r²SCAN's_standard_error": 0.55, "methods'_agreement_beyond_0.05_eV": {"on_each_member's_sign": {"agree": 2, "disagree": 0, "too_close_to_tell": 1}, "on_each_pair's_order": {"agree": 3, "disagree": 0}}}}}, "hops": [{"hop": 1, "cell": 1, "between_sites_of": "Ta", "barrier_eV": {"r²SCAN": 0.25, "PBEsol": 0.3, "RPBE": 0.33}, "end_over_start_eV": {"r²SCAN": -0.6, "PBEsol": -0.47, "RPBE": -0.45}, "substitution_energy_eV": {"r²SCAN": 0.83, "PBEsol": 1.08, "RPBE": 0.78}, "binding_to_the_vacancy_eV": {"r²SCAN": 0.08, "PBEsol": 0.1, "RPBE": 0.09}, "activation_over_the_host's_own_atom_eV": {"r²SCAN": -1.78, "PBEsol": -1.77, "RPBE": -1.7}, "barrier_of_the_host's_own_atom_eV": {"r²SCAN": 1.95, "PBEsol": 1.96, "RPBE": 1.94}, "vacancy's_formation_energy_with_no_guest_eV": {"r²SCAN": 3.14, "PBEsol": 3.39, "RPBE": 2.72}, "log10_of_the_hop's_rate_per_s": {"100 °C": {"r²SCAN": 9.5, "PBEsol": 8.8, "RPBE": 8.4, "spread": 1.1}, "400 °C": {"r²SCAN": 11.2, "PBEsol": 10.9, "RPBE": 10.7, "spread": 0.5}}, "in_r²SCAN": {"with_no_vacancy": {"distance_from_the_site_Å": 0.2, "neighbours": {"N": {"count": 3, "shortest_Å": 2.15, "mean_Å": 2.18}, "Ta": {"count": 11, "shortest_Å": 2.98, "mean_Å": 3.13}}, "charge_e": 1.65, "volume_Å³": 5.2, "moment_μB": 0.0}, "at_the_start": {"neighbours": {"N": {"count": 3, "shortest_Å": 2.12, "mean_Å": 2.17}, "Ta": {"count": 10, "shortest_Å": 2.93, "mean_Å": 3.17}}, "charge_e": 1.66, "volume_Å³": 5.5, "moment_μB": 0.0, "atoms_near": "N 0.79 -0.38 -1.93; N -1.98 0.22 0.85; N 1.66 -1.32 0.70; N -1.97 -1.15 -1.78; Ta -1.62 2.16 1.14; Ta -2.58 -1.50 0.07; Ta 2.43 -1.41 -1.22; Ta -1.35 -0.23 2.79; Al 0.77 1.24 -2.75; Ta 2.94 0.37 0.96; Ta -0.41 -2.70 1.65; Ta -0.34 -1.91 -2.55; Ta 0.83 1.97 2.46; Ta 0.63 3.23 -0.04; Ta 1.61 -1.03 2.95; N 2.47 2.41 0.91"}, "at_the_top": {"neighbours": {"Al": {"count": 1, "shortest_Å": 2.78, "mean_Å": 2.78}, "N": {"count": 3, "shortest_Å": 2.07, "mean_Å": 2.13}, "Ta": {"count": 6, "shortest_Å": 2.84, "mean_Å": 3.14}}, "charge_e": 1.66, "volume_Å³": 5.9, "moment_μB": 0.0, "atoms_near": "N 1.34 -0.70 -1.41; N -1.48 -0.08 1.49; N -1.36 -1.39 -1.07; Al 1.36 0.93 -2.24; Ta -1.13 1.87 1.80; Ta -2.08 -1.85 0.76; Ta 0.20 -2.27 -1.97; N -0.33 1.50 -2.60; Ta 1.11 2.86 0.51; N 2.23 -1.70 1.37; Ta 2.92 -1.72 -0.57; Ta -0.84 -0.56 3.39"}, "moving_most_across_the_top": "the guest", "at_the_end": {"neighbours": {"Al": {"count": 2, "shortest_Å": 2.81, "mean_Å": 2.91}, "N": {"count": 4, "shortest_Å": 2.14, "mean_Å": 2.23}, "Ta": {"count": 6, "shortest_Å": 2.89, "mean_Å": 3.15}}, "charge_e": null, "moment_μB": 0.0}, "jump_Å": 2.83, "neighbours_left_behind": 10, "other_atoms_that_moved_over_1_Å": [], "band": [[0.0, 0.0], [0.4, 0.1], [0.9, 0.22], [1.4, 0.1], [1.8, -0.1], [2.2, -0.26], [2.5, -0.55], [2.8, -0.69]], "moved_with_spin": false, "rise_in_the_cell's_pressure_from_start_to_top_GPa": 0.0, "estimated_change_at_a_relaxed_volume_eV": {"barrier": 0.0}}}, {"hop": 2, "cell": 1, "between_sites_of": "Ta", "no_barrier": "From both sites the guest relaxed to within 1 Å of one place, so it makes no hop between them.", "no_binding": "The guest's places with and without the vacancy are 2.7 Å apart, so the difference between two sites would count as binding.", "doubts": ["At the start, the guest lies over 1 Å from its place in the hop of the host's own atom."], "substitution_energy_eV": {"r²SCAN": 0.23, "PBEsol": 0.5, "RPBE": 0.24}, "barrier_of_the_host's_own_atom_eV": {"r²SCAN": 0.77, "PBEsol": 0.67, "RPBE": 0.74}, "vacancy's_formation_energy_with_no_guest_eV": {"r²SCAN": 3.38, "PBEsol": 4.07, "RPBE": 2.87}, "in_r²SCAN": {"with_no_vacancy": {"distance_from_the_site_Å": 0.1, "neighbours": {"Al": {"count": 2, "shortest_Å": 2.84, "mean_Å": 2.89}, "N": {"count": 5, "shortest_Å": 2.06, "mean_Å": 2.21}, "Ta": {"count": 6, "shortest_Å": 2.91, "mean_Å": 3.02}}, "charge_e": 1.7, "volume_Å³": 4.9, "moment_μB": 0.0}, "at_the_start": {"neighbours": {"Al": {"count": 1, "shortest_Å": 2.74, "mean_Å": 2.74}, "N": {"count": 6, "shortest_Å": 2.15, "mean_Å": 2.22}, "Ta": {"count": 5, "shortest_Å": 3.07, "mean_Å": 3.18}}, "charge_e": 1.74, "volume_Å³": 4.9, "moment_μB": 0.0, "atoms_near": "N 0.61 -0.23 -2.04; N 1.07 1.84 0.35; N -1.73 1.20 -0.47; N -1.47 -1.53 -0.63; N 1.95 -0.82 0.67; N -0.97 0.32 2.19; Al -0.26 -1.83 -2.02; Ta 0.42 1.99 2.30; Ta 2.86 1.07 0.48; Ta -2.81 -0.26 -1.31; Ta -2.42 1.52 1.41; Al -0.43 0.72 -3.23; Al 2.36 -0.60 -2.30; Ta 1.92 -0.94 2.73; Al -1.70 2.82 -1.33"}}}, {"hop": 3, "cell": 2, "between_sites_of": "Ta", "barrier_eV": {"r²SCAN": 0.32, "PBEsol": 0.33, "RPBE": 0.27}, "end_over_start_eV": {"r²SCAN": -0.99, "PBEsol": -0.92, "RPBE": -0.87}, "substitution_energy_eV": {"r²SCAN": -0.35, "PBEsol": 0.11, "RPBE": -0.29}, "binding_to_the_vacancy_eV": {"r²SCAN": -0.78, "PBEsol": -0.77, "RPBE": -0.72}, "activation_over_the_host's_own_atom_eV": {"r²SCAN": 0.04, "PBEsol": -0.31, "RPBE": -0.15}, "barrier_of_the_host's_own_atom_eV": {"r²SCAN": 1.05, "PBEsol": 1.41, "RPBE": 1.13}, "vacancy's_formation_energy_with_no_guest_eV": {"r²SCAN": 2.57, "PBEsol": 2.83, "RPBE": 1.99}, "log10_of_the_hop's_rate_per_s": {"100 °C": {"r²SCAN": 8.6, "PBEsol": 8.5, "RPBE": 9.3, "spread": 0.8}, "400 °C": {"r²SCAN": 10.8, "PBEsol": 10.7, "RPBE": 11.1, "spread": 0.4}}, "in_r²SCAN": {"with_no_vacancy": {"distance_from_the_site_Å": 0.5, "neighbours": {"N": {"count": 4, "shortest_Å": 2.1, "mean_Å": 2.15}, "Ta": {"count": 7, "shortest_Å": 2.9, "mean_Å": 3.23}}, "charge_e": null, "moment_μB": 0.0}, "at_the_start": {"neighbours": {"N": {"count": 4, "shortest_Å": 1.98, "mean_Å": 2.14}, "Ta": {"count": 7, "shortest_Å": 3.0, "mean_Å": 3.26}}, "charge_e": 1.72, "volume_Å³": 5.4, "moment_μB": 0.0, "atoms_near": "N 0.83 -1.49 1.00; N -0.75 0.98 1.67; N 1.89 0.59 -1.03; N -2.09 0.47 -0.77; N 0.05 2.56 -0.99; N 0.10 -0.68 -2.69; Ta 0.07 2.74 1.21; Ta -1.90 -0.52 -2.44; Ta 0.89 1.59 -2.65; Ta 2.57 -1.95 0.47; Ta 2.07 -1.10 -2.29; Al 0.13 -3.15 1.32; Ta -1.99 2.53 -1.17; N 1.77 2.23 2.05; Ta -1.74 0.31 3.06"}, "at_the_top": {"neighbours": {"N": {"count": 3, "shortest_Å": 1.91, "mean_Å": 2.01}, "Ta": {"count": 6, "shortest_Å": 2.76, "mean_Å": 3.24}}, "charge_e": 1.72, "volume_Å³": 5.6, "moment_μB": 0.0, "atoms_near": "N 0.32 -1.79 0.57; N -1.47 0.76 1.16; N 1.32 0.41 -1.58; N 1.04 1.92 1.52; Ta -0.67 2.58 0.73; N -0.60 2.31 -1.47; Ta 2.05 -2.29 -0.03; N -2.87 0.32 -1.33; N 3.02 -0.47 0.95; Ta 3.15 0.59 -0.73; Ta 1.40 -1.36 -2.77; Ta 0.19 1.33 -3.13; N -0.55 -0.93 -3.24; Ta -2.43 0.07 2.56; Al -0.48 -3.41 0.83"}, "moving_most_across_the_top": "the guest", "at_the_end": {"neighbours": {"N": {"count": 5, "shortest_Å": 2.0, "mean_Å": 2.17}, "Ta": {"count": 5, "shortest_Å": 3.01, "mean_Å": 3.11}}, "charge_e": 1.73, "volume_Å³": 5.0, "moment_μB": 0.0}, "jump_Å": 2.6, "neighbours_left_behind": 6, "other_atoms_that_moved_over_1_Å": [], "band": [[0.0, 0.0], [0.2, 0.07], [0.6, 0.27], [0.9, 0.3], [1.2, 0.2], [1.6, 0.05], [1.8, -0.1], [2.1, -0.36], [2.3, -0.69], [2.5, -0.88], [2.6, -0.97]], "moved_with_spin": false, "rise_in_the_cell's_pressure_from_start_to_top_GPa": 0.57, "estimated_change_at_a_relaxed_volume_eV": {"barrier": -0.01}}}, {"hop": 4, "cell": 3, "between_sites_of": "Ta", "doubts": ["Some of these results are doubtful; see the notes after them."], "barrier_eV": {"r²SCAN": 0.71}, "end_over_start_eV": {"r²SCAN": 0.41, "PBEsol": 0.95, "RPBE": 0.44}, "substitution_energy_eV": {"r²SCAN": 0.96, "PBEsol": 1.12, "RPBE": 0.94}, "binding_to_the_vacancy_eV": {"r²SCAN": -0.05, "PBEsol": 0.07, "RPBE": -0.01}, "activation_over_the_host's_own_atom_eV": {"r²SCAN": -1.32, "PBEsol": -1.38, "RPBE": -1.26}, "barrier_of_the_host's_own_atom_eV": {"r²SCAN": 2.09, "PBEsol": 2.01, "RPBE": 1.96}, "vacancy's_formation_energy_with_no_guest_eV": {"r²SCAN": 1.34, "PBEsol": 1.52, "RPBE": 1.1}, "log10_of_the_hop's_rate_per_s": {"100 °C": {"r²SCAN": 3.3, "PBEsol": 3.4, "RPBE": 3.5, "spread": 0.2}, "400 °C": {"r²SCAN": 7.8, "PBEsol": 7.9, "RPBE": 7.9, "spread": 0.1}}, "in_r²SCAN": {"with_no_vacancy": {"distance_from_the_site_Å": 0.1, "neighbours": {"N": {"count": 4, "shortest_Å": 2.09, "mean_Å": 2.13}, "Ta": {"count": 8, "shortest_Å": 2.83, "mean_Å": 3.01}}, "charge_e": 1.68, "volume_Å³": 4.8, "moment_μB": 0.0}, "at_the_start": {"neighbours": {"N": {"count": 4, "shortest_Å": 2.16, "mean_Å": 2.21}, "Ta": {"count": 7, "shortest_Å": 2.92, "mean_Å": 3.04}}, "charge_e": 1.68, "volume_Å³": 5.2, "moment_μB": 0.0, "atoms_near": "N -1.55 -1.24 0.85; N 0.96 0.73 -1.80; N -0.41 1.84 1.15; N 0.26 -1.83 -1.39; Ta -2.30 1.69 0.62; Ta 2.76 0.84 -0.86; Ta -0.64 -2.96 0.05; Ta 2.15 -0.65 2.07; Ta 2.31 -1.94 -0.50; Ta 1.33 1.72 2.16; Ta -0.05 -0.71 -3.02; Al -0.88 -1.78 2.64"}, "at_the_top": {"neighbours": {"Al": {"count": 2, "shortest_Å": 2.82, "mean_Å": 2.88}, "N": {"count": 2, "shortest_Å": 2.01, "mean_Å": 2.13}, "Ta": {"count": 6, "shortest_Å": 2.85, "mean_Å": 3.05}}, "charge_e": null, "moment_μB": 0.0, "atoms_near": "N -0.57 -0.85 1.73; N 0.92 -1.73 -1.10; N 2.25 0.31 1.24; Al -0.33 1.94 -2.03; Ta 1.03 -0.29 -2.64; Al -2.41 1.68 -0.04; Ta 2.72 -1.16 -0.31; Ta -2.47 -1.05 1.30; Ta -2.23 -0.52 -2.00; Ta 0.90 -0.39 2.90; Ta 0.10 3.39 0.28"}, "moving_most_across_the_top": "N, 2.0 Å from the guest", "at_the_end": {"neighbours": {"Al": {"count": 2, "shortest_Å": 2.77, "mean_Å": 2.81}, "N": {"count": 3, "shortest_Å": 2.04, "mean_Å": 2.26}, "Ta": {"count": 7, "shortest_Å": 2.92, "mean_Å": 3.08}}, "charge_e": null, "moment_μB": 0.0}, "jump_Å": 2.24, "neighbours_left_behind": 6, "other_atoms_that_moved_over_1_Å": [], "band": [[0.0, 0.0], [0.2, 0.24], [1.3, 0.75], [2.2, 0.57], [2.2], [2.2, 0.56], [2.2, 0.46], [2.2, 0.8], [2.3, 0.58], [2.3, 0.61], [2.2, 0.61]], "band's_warnings": ["neb_end_point"], "moved_with_spin": false, "rise_in_the_cell's_pressure_from_start_to_top_GPa": -0.02, "estimated_change_at_a_relaxed_volume_eV": {"barrier": 0.0}}, "notes_on_the_results": {"doubts": ["The motion across the top is chiefly that of other atoms, so the barrier of the hopping atom's own step may differ."]}}], "run_times": ["r²SCAN relaxations and elastic bands in our DFT code, for a hop into a vacancy, 4 runs (111 atoms): 35 to 70 s each on one H200.", "searches for lower electronic states, and single points in r²SCAN, PBEsol and RPBE, in our DFT code, 7 runs (111 to 112 atoms): 40 to 117 s each on one H200.", "a search for paths on the learned potential PET-MAD-S 1.6, 4 runs (111 atoms): 516 to 719 s each on 4 vCPUs (AMD EPYC, Intel Xeon).", "r²SCAN relaxations and elastic bands in our DFT code, for a hop into a vacancy, 4 runs (111 atoms): 30 to 81 s each on one H100.", "searches for lower electronic states, and single points in r²SCAN, PBEsol and RPBE, in our DFT code, 8 runs (111 to 112 atoms): 39 to 148 s each on one H100.", "r²SCAN relaxations in our DFT code, of a guest on the host's site, 4 runs (112 atoms): 151 to 264 s each on 8 vCPUs (AMD EPYC 9755).", "r²SCAN relaxation of an element's crystal in our DFT code, 2 runs (1 to 2 atoms): 7 to 11 s each on 8 vCPUs (AMD EPYC).", "PBEsol relaxation of an element's crystal in our DFT code, 2 runs (1 to 2 atoms): 6 to 8 s each on 8 vCPUs (AMD EPYC).", "RPBE relaxation of an element's crystal in our DFT code, 2 runs (1 to 2 atoms): 7 to 9 s each on 8 vCPUs (AMD EPYC)."]}